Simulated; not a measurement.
{"formula": "W5B21", "space_group": "P6_3/m", "property": "the elastic constants, and the bulk, shear and Young's moduli", "method": {"name": "small strains, starting from the crystal as relaxed in rev-vdW-DF2", "program": "VASP 6.6.1", "run_in": "rev-vdW-DF2", "as_run": ["VASP strained the relaxed crystal, in rev-vdW-DF2."], "by_quantity": ["elastic constant C₁₁, elastic constant C₁₂, elastic constant C₁₃, elastic constant C₃₃, elastic constant C₄₄, elastic constant C₆₆: rev-vdW-DF2; in the model cell's axes, which needn't be the real crystal's"], "in_general": "The cell is strained slightly along each independent direction, its atoms are relaxed, and the elastic constants are read from the stresses, in the ground state's own method and magnetic order. The moduli are Hill's means for a dense polycrystal at 0 K. They say how a perfect crystal gives at first, and nothing of when it yields or breaks. Our DFT code, VASP or ABINIT gives the forces and stresses, and our own scripts fit the constants to them. Outside our DFT code they also relax the atoms, and they correct VASP's stress for its cutoff.", "caveats": ["The compound usually called WB₄ is really about WB₄.₂, with triangles of B in place of a third of the W on one site, at random. This is an ordered model of it. Stoichiometric WB₄, made under high pressure, is calculated apart."]}, "notes": ["VASP strained the relaxed crystal, in rev-vdW-DF2."], "structure": {"cell": {"a": 8.981, "c": 6.359}, "sites": [["W", "2a", 0, 0, 0.25], ["W", "2c", "1/3", "2/3", 0.25], ["W", "6h", -0.0013, 0.3351, 0.25], ["B", "6h", 0.5474, 0.3363, 0.25], ["B", "12i", 0.1109, 0.2226, 0.0019], ["B", "12i", 0.1108, 0.5538, -0.0051], ["B", "12i", 0.2197, 0.4437, -0.0038]], "relaxed_in": "rev-vdW-DF2", "starting_structure": "a guess, made by ordering the partly filled sites of the structure that Lech et al. measured in 2015"}, "values": {"bulk_modulus_in_GPa": 286, "shear_modulus_in_GPa": 241, "Young's_modulus_in_GPa": 565}, "notes_on_the_results": {"notes": ["Elastic constants in GPa (atoms relaxed under strains of about 2%, x along a and y in the plane of a and b): C₁₁ = 610, C₁₂ = 112, C₁₃ = 149, C₃₃ = 531, C₄₄ = 258.", "A polycrystal, by Hill's mean: bulk modulus 286 GPa, shear modulus 241 GPa, Young's modulus 565 GPa, Poisson's ratio 0.17."]}, "run_times": {"this_calculation": ["The learned potential PET-OMat, finite-difference Hessian to precondition DFT's relaxation, 4 runs (52 atoms): 16 to 33 s each on 4 vCPUs (AMD EPYC), summing to 96 s.", "VASP, rev-vdW-DF2 relaxation in a fixed cell for the elastic constants, 4 runs (52 atoms, 441 k-points): from 19 min (4 steps) to 3.4 h (6 steps) on 32 vCPUs (AMD EPYC), summing to 7.0 h.", "Together these used 225 vCPU-hours."]}}